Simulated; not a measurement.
{"formula": "Ba2OS", "space_group": "Pnma", "property": "Bader charges", "method": {"name": "r²SCAN+rVV10, with Bader's analysis of the density", "program": "our DFT code", "known_error": "In our tests on over 100 crystals, our DFT code's and VASP's mean charges of an element differed by 0.01 e in the median, and by about 0.3 e at most, in perchlorates, where our DFT code's match a calculation with all the electrons."}, "notes": ["Sites are numbered by element in the order of the structure's list, and are given only where an element's atoms differ by 0.05 e or more.", "A Bader charge is not an oxidation state: in a salt it's usually smaller, and in an alloy it also counts how the atoms share the space.", "Our own script averages the atoms' charges, and gives any maximum of the density on a bond between two like atoms of a non-metal or metalloid to those atoms.", "The remaining notes are on the crystal's structure and ground state.", "The gap in r²SCAN+rVV10 is typically 20 to 30% too narrow, by our tests."], "caution": "The crystal's structure or ground state is in some doubt; see the notes after the results.", "structure": {"cell": {"a": 6.467, "b": 4.361, "c": 16.866}, "sites": [["Ba", "4c", 0.1815, 0.25, 0.1858], ["Ba", "4c", 0.2589, 0.25, 0.9213], ["O", "4c", 0.2971, 0.25, 0.329], ["S", "4c", 0.2478, 0.25, 0.565]], "relaxed_in": "r²SCAN+rVV10", "starting_structure": "a calculated one from the Open Quantum Materials Database"}, "values": {"mean_charges_e": {"Ba": 1.45, "O": -1.47, "S": -1.44}, "charges_of_unlike_sites_e": {"Ba1": 1.41, "Ba2": 1.49}, "mean_basin_volumes_Å3": {"Ba": 29.5, "O": 22.6, "S": 37.2}}, "ground_state": {"method": "r²SCAN+rVV10", "program": "our DFT code", "energy_above_hull_meV_per_atom": 129, "magnetic_order": "none"}, "notes_on_the_results": {"notes": ["The remaining notes are on the crystal's structure and ground state.", "Another structure of this formula, one built by analogy with a form of Ba₂OTe, in space group P4/nmm, lies 32 meV per atom below the crystal."]}, "run_times": {"this_property": ["Our DFT code, r²SCAN+rVV10 single point with Bader charges (16 atoms, 84 k-points): 8 s on 16 vCPUs (AMD EPYC)."]}}